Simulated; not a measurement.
{"formula": "Ti4AuInN2", "space_group": "P-6m2", "property": "orbital make-up of the electronic states", "method": {"name": "r²SCAN, with Löwdin's projections of the states", "program": "our DFT code", "known_error": "In our tests on 61 crystals, our DFT code and VASP agreed within 0.05 eV on a centre and 1 point on a share nine times in ten, but another choice of orbitals often changes a share by 10 to 60% of itself, and typically moves a centre by 0.1 eV, or by 0.3 for an early metal's d and 0.7 for a metal's p."}, "notes": ["Our DFT code projects the states on free atoms' orbitals, made orthogonal by Löwdin's method, and our own script averages over energy, so counts and shares are approximate.", "A shell's centre is the mean energy of the middle 80% of its filled states, over all its element's atoms, and its marks are the means around their 10% and 90% points. Its count includes its share of the bonds, so a formally empty shell has one too.", "What a shell has below the lowest energy that is counted, as in the 2s bands of N, O and F, is left out, so its count can be short.", "Energies are from the Fermi level, and states are counted down to −12 eV, or −17 for In 5s. A shell may have gaps between its marks, so its centre is a mean and needn't be a level. Weight in a distant band can pull a mark far out, and the centre too.", "Densities of states are of both spins, and are converged to about 5%, except beside narrow peaks and in dips. Those at the Fermi level are averaged over about 0.1 eV, so beside a steep edge they take in its tail.", "The rest of the states lies in shells that aren't named, such as most elements' outer s, or in no orbital, as between the atoms. Most metals' empty p shells aren't projected on, so their neighbours' counts and shares take in part of that weight.", "These states are calculated without spin–orbit coupling, which would split Au 5d and In 5p."], "structure": {"cell": {"a": 3.057, "c": 13.673}, "sites": [["Ti", "2g", 0, 0, 0.3251], ["Ti", "2h", "1/3", "2/3", 0.1627], ["Au", "1a", 0, 0, 0], ["In", "1d", "1/3", "2/3", 0.5], ["N", "2i", "2/3", "1/3", 0.244]], "relaxed_in": "r²SCAN", "starting_structure": "a calculated one from the Open Quantum Materials Database"}, "values": {"filled_shells": {"Ti 3d": {"electrons_per_atom": 2.7, "centre_eV": -2.55, "lower_mark_eV": -6.1, "upper_mark_eV": -0.4}, "Au 5d": {"electrons_per_atom": 9.6, "centre_eV": -4.84, "lower_mark_eV": -6.1, "upper_mark_eV": -3.2}, "In 5s": {"electrons_per_atom": 1.1, "centre_eV": -5.96, "lower_mark_eV": -9.3, "upper_mark_eV": -2.3}, "In 5p": {"electrons_per_atom": 2.3, "centre_eV": -3.3, "lower_mark_eV": -7.5, "upper_mark_eV": -1.2}, "N 2p": {"electrons_per_atom": 4.1, "centre_eV": -5.65, "lower_mark_eV": -6.8, "upper_mark_eV": -4.7}}, "states_at_the_fermi_level_per_eV_per_atom": 0.55, "mean_states_per_eV_per_atom_in_ranges_from_the_fermi_level": {"−1.5 to 0 eV": 0.54, "−0.3 to 0 eV": 0.36, "0 to 0.3 eV": 0.6, "0 to 1.5 eV": 0.71}, "shares_at_the_fermi_level_percent": {"Ti 3d": 79, "Au 5d": 5, "In 5p": 3, "N 2p": 2, "the rest": 11}, "states_at_the_fermi_level_per_eV_per_atom_of_its_element": {"Ti 3d": 0.86, "Au 5d": 0.21, "In 5s": 0.012, "In 5p": 0.14, "N 2p": 0.051}}, "ground_state": {"method": "r²SCAN", "program": "our DFT code", "energy_above_hull_meV_per_atom": 18, "magnetic_order": "none"}, "notes_on_the_results": {"notes": ["Within 1.5 eV of the Fermi level the density of states, per eV and atom and averaged over about 0.1 eV, is highest (1.07) at +1.45 eV. Within 1.5 eV of the Fermi level it is lowest (0.25) at −0.25 eV."]}, "run_times": {"this_property": ["Our DFT code, r²SCAN single point with density of states (8 atoms, 507 k-points, 3,125-point k-mesh for the density of states): 48 s on 4 vCPUs (AMD EPYC)."]}}